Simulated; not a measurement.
{"formula": "Y3Ag3HfSe8", "space_group": "R-3m", "property": "refractive index and optical absorption", "method": {"name": "r²SCAN+rVV10 by independent particles, moved to HSE06's gap, without excitons, local fields, phonons or spin–orbit coupling", "program": "dft", "known_error": "In our tests on 54 crystals with direct gaps over 1.2 eV, it missed the refractive index measured below the gap by 3% on average, while Abbe numbers were about a quarter too high, and absorption near the edge was often only half the measured."}, "notes": ["The onsets share the error of HSE06's gap. In our tests on nine compounds of Cu with an early transition metal, HSE06 was usually too wide, by 0.3 eV on average, and in two such oxides of Ag it was within 0.25.", "Coordinates of k are in the reciprocal axes of the conventional cell.", "The remaining notes are on the crystal's structure and ground state.", "r²SCAN+rVV10 puts Cu's and Ag's filled d levels too high, so such a compound's gap is typically 0.6 to 1.1 eV too narrow, and can close.", "With spin–orbit coupling a gap in r²SCAN+rVV10 is usually too narrow, so it needn't be nearer the real one than the gap without."], "caution": "Some of these results are doubtful; see the notes after them.", "structure": {"cell": {"a": 8.133, "c": 19.52}, "sites": [["Ag", "9d", 0.5, 0, 0.5], ["Y", "9e", 0.5, 0, 0], ["Hf", "3a", 0, 0, 0], ["Se", "6c", 0, 0, 0.2508], ["Se", "18h", 0.1583, 0.8417, 0.0787]], "relaxed_in": "r²SCAN+rVV10", "starting_structure": "a calculated one from the Alexandria database"}, "values": {"refractive_index_at_long_wavelengths": 2.72, "electronic_permittivity": 7.42, "refractive_index_at_589_nm": 3.02, "refractive_index_at_589_nm_by_polarisation": {"across c": 3.08, "along c": 2.9}, "birefringence_at_long_wavelengths": 0.113, "birefringence_at_589_nm": 0.181, "abbe_number": null, "onset_of_direct_absorption_at_1_per_μm_eV": 2.53, "onset_above_band_gap_eV": 0.46, "onset_of_direct_absorption_at_10_per_μm_eV": 2.8, "direct_absorption_at_589_nm_per_μm": 0.0089, "efficiency_of_an_ideal_solar_cell_0.5_μm_thick_by_direct_absorption_percent": 10.0}, "ground_state": {"method": "r²SCAN+rVV10", "program": "dft", "energy_above_hull_meV_per_atom": 50, "magnetic_order": "none"}, "notes_on_the_results": {"notes": ["Every transition is moved up by 0.55 eV, which makes the least direct gap 2.09 eV, as in HSE06. That is also its band gap, to within 0.02 eV.", "The transition across r²SCAN+rVV10's least direct gap, at the zone-boundary point k = (0, 0, 1.5), is weak: its Kane energy 2|p|²/m is 0.02 eV, as a mean over polarisations (0.03 across c and 0.00 along c). That is summed over the 2 transitions within about 0.03 eV of the lowest. The first transition at that point whose mean Kane energy is 1 eV or more lies 0.60 eV higher.", "Direct absorption that is under 1 per μm, but can still matter in a thick piece, begins at the least direct gap of 2.09 eV.", "The polarisations' onsets lie close together: their spread, from where one reaches 1 per μm to where all do, is 0.01 eV.", "Up to 9 eV, the mean ε₂, smoothed by 0.1 eV, has peaks of 7.2 at 3.6 eV and 12 at 5.8 eV.", "Light of 589 nm lies above the direct gap, so the index there is the real part of a complex one, which we haven't tested and which can change fast with the wavelength. The mean index rises by 0.3980 from 656 to 486 nm, for an Abbe number of 5.1, which doesn't count, since the crystal absorbs at or near those wavelengths.", "Sunlight (AM1.5G) offers 13.1 mA/cm² above the band gap of 2.07 eV, of which a film 500 nm thick on a mirror, with no reflection at its front, absorbs 6.2. With only the radiative loss of a perfect absorber with that gap, a film's efficiency would be 10.0%.", "Spin–orbit coupling, which is left out, narrows the least direct gap by 0.13 eV, and may move the onsets by as much."]}, "run_times": {"this_property": ["HSE06 single point with band energies (15 atoms, 3×3×3 k-mesh, bands at 6 k-points): 51 s on 16 vCPUs (AMD EPYC).", "r²SCAN+rVV10 single point with independent-particle optics (15 atoms, 4×4×4 k-mesh, 211 bands, k·p interpolation between the k-points): 88 s on 4 vCPUs (AMD EPYC).", "r²SCAN+rVV10 single point with independent-particle optics (15 atoms, 4×4×4 k-mesh, 1 k-point for the optics, 47 empty bands): 42 s on 4 vCPUs (AMD EPYC).", "Together these used 22 vCPU-minutes."]}}